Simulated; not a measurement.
{"formula": "BaCaMgSbAs", "space_group": "Cmc2_1", "property": "band gap", "method": {"name": "HSE06, without phonons or spin–orbit coupling, but for the values that name the coupling", "program": "dft", "known_error": "In our tests on 150 semiconductors to which it gave 1 to 4 eV, HSE06 missed the measured gap by 0.3 eV on average, and was up to about 1 eV too narrow in ionic ones."}, "notes": ["HSE06's band edges were sought on its k-mesh, at points where the ground state's bands lie at or near their edges, and where its own levels pointed to a narrower gap. So a place that symmetry doesn't fix is usually taken from those bands, and is only rough.", "The change that spin–orbit coupling makes to the gap is from HSE06 made self-consistent with it.", "In our tests on 16 gaps under 4 eV, HSE06 with the coupling was 0.2 eV narrower than measured on average, and it can be 1 eV narrower in an ionic crystal.", "Coordinates of k are in the reciprocal axes of the conventional cell."], "structure": {"cell": {"a": 4.596, "b": 18.399, "c": 7.204}, "sites": [["Ba", "4a", 0, 0.1913, 0], ["Ca", "4a", 0, 0.0203, 0.2775], ["Mg", "4a", 0, 0.4113, 0.117], ["Sb", "4a", 0, 0.1648, 0.511], ["As", "4a", 0, 0.4478, 0.4893]], "relaxed_in": "r²SCAN+rVV10", "starting_structure": "a calculated one from the Open Quantum Materials Database"}, "values": {"band_gap_eV": 1.12, "gap_type": "indirect", "valence_top_at": "Γ", "conduction_bottom_at": "zone-boundary point k = (0, 1, 0)", "least_direct_gap_eV": 1.42, "least_direct_gap_at": "near k = (0, 0.49, 0)", "band_gap_with_spin_orbit_eV": 1.02, "least_direct_gap_with_spin_orbit_eV": 1.33}, "ground_state": {"method": "r²SCAN+rVV10", "program": "dft", "energy_above_hull_meV_per_atom": 8, "band_gap_eV": 0.89, "band_gap_with_spin_orbit_eV": 0.8, "magnetic_order": "none"}, "run_times": {"this_property": ["HSE06 single point with band energies, 2 runs (10 atoms): 28 s (36 k-points, bands at 1 k-point) and 32 s (48 k-points, bands at 2 k-points) on 16 vCPUs (AMD EPYC).", "HSE06+SOC single point with band energies (10 atoms, 36 k-points, bands at 1 k-point): 2.4 min on 32 vCPUs (AMD EPYC).", "Together these used 92 vCPU-minutes."]}}